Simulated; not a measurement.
{"formula": "Rh5IrS8", "space_group": "F-43m", "property": "Bader charges", "method": {"name": "r²SCAN, with Bader's analysis of the density", "program": "our DFT code", "known_error": "In our tests on over 100 crystals, our DFT code's and VASP's mean charges of an element differed by 0.01 e in the median, and by about 0.3 e at most, in perchlorates, where our DFT code's match a calculation with all the electrons."}, "notes": ["Sites are numbered by element in the order of the structure's list, and are given only where an element's atoms differ by 0.05 e or more.", "A Bader charge is not an oxidation state: in a salt it's usually smaller, and in an alloy it also counts how the atoms share the space.", "Our own script averages the atoms' charges, and gives any maximum of the density on a bond between two like atoms of a non-metal or metalloid to those atoms.", "Electrons between the atoms, as in an electride, count as an atom's unless the density has a maximum there.", "The values leave out spin–orbit coupling."], "values": {"mean_charges_e": {"Rh": 0.53, "Ir": 0.38, "S": -0.38}, "charges_of_unlike_sites_e": {"Rh1": 0.39, "Rh2": 0.56}, "mean_basin_volumes_Å3": {"Rh": 14.7, "Ir": 20.5, "S": 17.6}}, "structure": {"cell": {"a": 9.799}, "sites": [["Rh", "4a", 0, 0, 0], ["Rh", "16e", 0.6252, 0.6252, 0.6252], ["Ir", "4c", 0.25, 0.25, 0.25], ["S", "16e", 0.3823, 0.3823, 0.3823], ["S", "16e", 0.8668, 0.8668, 0.8668]], "relaxed_in": "r²SCAN", "starting_structure": "a calculated one from the Alexandria database"}, "ground_state": {"method": "r²SCAN", "program": "our DFT code", "energy_above_hull_meV_per_atom": 85, "magnetic_order": "none"}, "run_times": {"this_property": ["Our DFT code, r²SCAN single point with Bader charges (14 atoms, 7×7×7 k-mesh): 42 s on 4 vCPUs (Intel Xeon)."]}}